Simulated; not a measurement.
{"formula": "Mg5Zn3In3", "space_group": "P1", "property": "plasma frequency and Fermi velocity", "method": {"name": "r²SCAN", "program": "The DFT code and BoltzTraP2 26.3.1", "known_error": "In our tests on 28 metals, its plasma frequencies missed the measured ones by 13% in the median and were mostly too high, most of all in the magnets Fe and FeSn, at 1.7 and 2.6 times the measured."}, "notes": ["BoltzTraP2 interpolated the bands from 3746 irreducible k-points. The sums over the Fermi surface are at 300 K, without spin–orbit coupling. The plasma frequency is Drude's, unscreened. All electrons are taken to have one mean free path λ, which isn't calculated. Correlations that make electrons heavier are left out."], "structure": {"cell": {"a": 5.127, "b": 6.166, "c": 8.239, "alpha": 111.97, "beta": 108.21, "gamma": 90.26}, "sites": [["Mg", "1a", 0, 0, 0], ["Mg", "1a", 0.0138, 0.5053, 0.9901], ["Mg", "1a", 0.3501, 0.3493, 0.6988], ["Mg", "1a", 0.3744, 0.8646, 0.7091], ["Mg", "1a", 0.48, 0.0617, 0.3494], ["Zn", "1a", 0.179, 0.4365, 0.3494], ["Zn", "1a", 0.5247, 0.7567, 0.0219], ["Zn", "1a", 0.853, 0.0836, 0.6772], ["In", "1a", 0.5602, 0.3188, 0.1063], ["In", "1a", 0.8043, 0.5624, 0.5925], ["In", "1a", 0.9774, 0.8612, 0.3498]], "relaxed_in": "r²SCAN", "starting_structure": "a calculated one from the Alexandria database"}, "values": {"plasma_frequency_eV": 6.64, "rms_fermi_velocity_1e5_m_per_s": 10.3, "resistivity_times_mean_free_path_1e-16_ohm_m2": 12.1, "lowest_plasma_frequency_eV": 5.95, "highest_plasma_frequency_eV": 7.09, "resistivity_times_mean_free_path_along_best_axis_1e-16_ohm_m2": 10.8, "resistivity_times_mean_free_path_along_worst_axis_1e-16_ohm_m2": 14.1}, "ground_state": {"method": "r²SCAN", "program": "dft", "energy_above_hull_meV_per_atom": 101, "magnetic_order": "none"}, "notes_on_the_results": {"notes": ["The plasma frequency is 7.09 eV at 13° from b, 6.83 normal to the ab plane and 5.95 at 13° from a, with a root mean square of 6.64. On their own k-mesh, these sums have 0.33 states per eV and atom at the Fermi level.", "The resistivity times λ is 10.8 × 10⁻¹⁶ Ω m² at 16° from b, 11.7 normal to the ab plane and 14.1 at 15° from a, with a harmonic mean of 12.1.", "The remaining notes are on the crystal's structure and ground state.", "The crystal's structure is within 0.1 Å of space group Cm."]}, "run_times": {"this_property": ["r²SCAN single point with band energies, 8 runs (11 atoms, 240 k-points): from 44 s (bands at 166 k-points) to 2.6 min (bands at 1,873 k-points) on 16 vCPUs (Intel Xeon), summing to 11 min.", "BoltzTraP2, band interpolation and Boltzmann transport, 3 runs (11 atoms, 6 bands): from 10 s (166 irreducible k-points) to 14 s (1,288 irreducible k-points) on 4 vCPUs (AMD EPYC), summing to 34 s.", "BoltzTraP2, band interpolation and Boltzmann transport (11 atoms, 6 bands, 3,746 irreducible k-points): 44 s on 32 vCPUs (AMD EPYC).", "Together these used 3.4 vCPU-hours."]}}